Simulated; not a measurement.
{"title": "A matched pair for the selective deposition of TiN: TiBr₄, with no inhibitor, on Ru(0001) and on SiO₂", "precursor": "TiBr₄ [titanium tetrabromide]", "series": ["Selective deposition: TiBr₄ [titanium tetrabromide], with no inhibitor, on two surfaces. The first is each member in turn, and the second is amorphous SiO₂ with 4.1 OH per nm²", "Selective deposition: each precursor, with no inhibitor, on two surfaces. The first is bare Ru(0001), and the second is amorphous SiO₂ with 4.1 OH per nm²"], "method": "Plane-wave PAW DFT, on periodic slabs. Learned potentials quenched any glass and proposed the poses and paths, and r²SCAN+rVV10 refined the lowest, so it gives the structures, bond lengths and charges. The other functionals' energies are single points on those structures, with hybrids only where the slab has a gap. A lower pose or path may exist, and only a few sorts of first reaction were searched.", "known_errors": "Such calculations failed our test of whether they predict a measured selectivity. A kinetic rule, which we fixed beforehand, turned their energies into a call of growth on one surface, on the other, or with no selectivity. It was right for 22 of 50 published cases (44%), where always saying “no selectivity” is right for 25. Of the 25 selective cases it got 6 and had 3 backwards, and it called 9 of the other 25 selective. Where all the functionals agreed it was right for 19 of 38. On 24 further cases it got 11, as does that same guess. This tests the slabs, the energies and that rule together, and says nothing of any one energy's accuracy. The simpler comparisons of rates that are given here weren't tested themselves, and neither they nor the methods' agreement should be read as a forecast of whether or where a film grows. Each surface is one small, ideal patch, which is taken to stay as it is. A rate is that of the most reactive site that was found, however scarce, so a face with few such sites can seem as reactive as one with many. Steps, grain boundaries, dirt, later reactions, the precursor's decomposition in the gas and the growth of nuclei are left out, so a ratio of first steps' rates isn't a film's selectivity. This method's transition states missed our check against measurements: r²SCAN+rVV10 put 18 of 19, mostly of small molecules on silicon and metals, lower against the gas than experiments do, and was off by 0.38 eV on average (76% of their mean size, or 3.7 decades in a rate at 250 °C), and rev-vdW-DF2 by 0.30 eV (59%). A second check judged r²SCAN+rVV10's mean errors by pass marks that we fixed beforehand. Its measurements are mostly of small molecules, and its desorptions mostly of weakly bound ones, near 200 K. The 55 free-energy barriers to desorption from metals were 22% off, mostly too high, which passes, but is no better than guessing one value for all (rev-vdW-DF2 was 30% off, mostly too low, and misses). Without Au and Ag r²SCAN+rVV10's error is 32%, which would miss. The 31 on bare oxides and graphite were 18% off, which passes (rev-vdW-DF2 was 29% off, and misses). The 20 prefactors of desorption were 1.5 decades off, mostly too high, which only just passes, but is no better than guessing one value for all. The 16 free-energy barriers to a first reaction on metals were 26% off, mostly too low, which misses (rev-vdW-DF2 was 26% off, mostly too low, and misses). The 14 free-energy barriers to a layer's decomposition on metals were 51% off, mostly too high, which misses, and is no better than guessing one value for all (rev-vdW-DF2 was 50% off, and misses). The worst was four times too high, in a perfect layer that left its fragments no free site, and 3 more layers gave no value. The 10 chances that a precursor reacts at a collision were 4.2 decades off, too high in 8, which misses, and is no better than guessing one value for all (rev-vdW-DF2 was 4.0 decades off, too high in 8, and misses). About half of those references are our estimates from the dose that saturates a face, whereas the calculation is for its best site. The 12 chances that H₂ or CH₄ reacts at a collision with a metal were 1.6 decades off, too high in 12, which passes (rev-vdW-DF2 was 1.0 decades off, too high in 10, and passes). The 43 full layers' densities were 27% off, which misses. On metals the outcome was right for 42 of 43 molecules that react on heating, and 18 of 27 that leave whole, which misses. Another 5 of its slowest cases hadn't ended. No rate was checked for a precursor of Mo, Ru or Hf, on a native oxide, or for any precursor on a layer. The SiO₂ slab isn't in its lowest form. The values here count from the slab as it was prepared, unless they say otherwise.", "definitions": "Energies are electronic ones, in eV, with no zero-point term. A binding energy, a top and a reaction energy count from the surface and the molecule apart, and are negative where they lie lower. A reaction's top is its highest saddle, or what stands in for one, and its products may lie higher still. Its barrier is that top above the whole molecule's bound state, as it's given. No barrier was searched between that state and the gas or a path's start, so the desorption barrier is taken as the binding's size. A reaction's values are those of the site where its path was followed, and its product may lie lower at another. A table of the fastest reaction's rates takes each method's own fastest at each temperature. A star marks what is bound to the surface, and ·H a molecule or ligand that has taken up a hydrogen.", "rates": {"about": "Rates are by transition-state theory, from each named method's energies on r²SCAN+rVV10's structures, with a value for each temperature. The spread is the range of the methods' logarithms. rev-vdW-DF2 and optB88-vdW are close kin, so their agreement shows little. Gases are ideal, with their translation, rigid rotation, symmetry number and spin. Calculated vibrations are r²SCAN+rVV10's harmonic ones, of the whole molecule and of the surface's light atoms that it engages. A small imaginary one counts as real, and any under 50 cm⁻¹ is raised to that. Every site is taken to cover 0.2 nm², to match the calculated one, to ignore its neighbours and to trap each molecule that strikes it while it's empty. Desorption follows from that by detailed balance. “At once” marks a constant over kT/h, about 10¹³ s⁻¹, where this theory fails and no spread is given. A reaction's rate is how fast an unreacted site is converted for good, if that were its only reaction. A product can fall back until its by-product leaves, or until a further step uses it up, which is assumed to take a second. Only the time that a site spends unreacted is counted, so a rate can exceed that step's. The rate includes the wait for a molecule, so it can't exceed the collisions, and methods that all reach that limit may still differ on the barrier. Tunnelling, other conformers and a weakly bound molecule's free gliding are left out, so the spread isn't the whole error. These are single steps on an ideal face, and not rates of growth.", "celsius": [250, 400, 550], "pressures_Pa": {"precursor": 10}}, "surfaces": {"Ru(0001)": {"is": "bare Ru(0001)", "work_function_eV": {"r²SCAN+rVV10": 5.15}}, "SiO₂": {"is": "amorphous SiO₂ with 4.1 OH per nm²", "note": "This is one patch of 1.5 nm² of one glass, whose sites differ from each other and from other patches'. It has strained small rings, and hollows about 5 Å deep.", "its_form_here": "These are the values of another form of the surface, 0.02 eV below the prepared one in r²SCAN+rVV10, to which it relaxed once a molecule was taken off.", "slab's_band_edges_from_the_vacuum_eV": {"r²SCAN+rVV10": {"highest_filled": -7.92, "lowest_empty": -1.74}, "HSE06-D3(BJ)": {"highest_filled": -8.86, "lowest_empty": -1.55}}}}, "precursor_on_the_clean_surfaces": {"Ru(0001)": {"cell": "1.01 nm², 64 atoms before the gas, 3×3 k-points and 510 eV", "doubts": ["Some of these results are doubtful; see the notes after them."], "whole_molecule": {"held_by": "4 bonds between its Ti and the face's Ru and 8 bonds between its Br and the face's Ru", "shortest_distances_Å": {"its Ti to the face's Ru": 2.38, "its Br to the face's Ru": 2.62}, "its_most_stretched_bond": "Ti–Br, by 23%", "bader_charge_of_the_bound_molecule_e": -0.46, "binding_energy_eV": {"r²SCAN+rVV10": -4.45, "rev-vdW-DF2": -3.8, "optB88-vdW": -3.64, "spread": "0.81 eV (18%)"}, "vibrations": "calculated", "desorption": {"log10_prefactor_per_second_at_400_C": 16.9, "log10_rate_constant_per_second": {"r²SCAN+rVV10": [-24.7, -15.4, -9.5], "rev-vdW-DF2": [-18.4, -10.5, -5.6], "optB88-vdW": [-16.9, -9.3, -4.6], "spread": [7.8, 6.1, 4.9]}}}, "fastest_reaction_by_r²SCAN+rVV10_at_400_C": {"equation": "TiBr₄ → TiBr₃* + Br*", "doubts": ["Some of these results are doubtful; see the notes after them."], "sort": "scission of its Ti–Br bond", "lengths_at_its_top_Å": {"Ti–Br, parting": 3.11}, "bader_charge_of_the_gas's_atoms_at_its_end_e": -0.44, "barrier_eV": {"r²SCAN+rVV10": 0.11, "rev-vdW-DF2": 0.07, "optB88-vdW": 0.05, "spread": "0.06 eV (55%)"}, "top_eV": {"r²SCAN+rVV10": -4.34, "rev-vdW-DF2": -3.74, "optB88-vdW": -3.59, "spread": "0.75 eV (17%)"}, "reaction_energy_eV": {"r²SCAN+rVV10": -4.65, "rev-vdW-DF2": -4.02, "optB88-vdW": -3.86, "spread": "0.79 eV (17%)"}, "vibrations": "calculated", "log10_prefactor_per_second_at_400_C": 12.6, "notes_on_the_results": {"doubts": ["By r²SCAN+rVV10 at 400 °C its product mostly falls back, so its rate rests on the assumed further step, and would be higher if that is quicker, as when its parts move apart on the metal or one of them desorbs.", "One of its bonds parts where no saddle was located, so its saddle is that of another stage."]}}, "log10_rate_of_the_fastest_reaction_per_site_per_second": {"r²SCAN+rVV10": [1.7, 1.3, 1.1], "rev-vdW-DF2": [2.0, 1.5, 1.2], "optB88-vdW": [2.0, 1.5, 1.2], "spread": [0.3, 0.2, 0.1]}, "notes_on_the_results": {"doubts": ["The bound molecule has a bond far longer than in the gas (Ti–Br, by 23%), so it's only loosely called whole."]}}}, "comparison": {"about": "These are calculated steps on ideal slabs, and no forecast of whether or where a film grows, even where the methods agree. A rule that we built on such steps called 22 of 50 published cases of selective deposition rightly (44%), where always saying “no selectivity” gets 25. What follows comes from the same states as the rates above. The precursor's uptake is how often an empty site gains it for at least a second. Where the bound molecule stays that long, every collision is assumed to count, less any that a calculated saddle before that state turns back. Otherwise it's the collisions times the chance of its likeliest reaction that leaves its central atom there. It has a range where a product can fall back or carry that atom off, or where the whole molecule, if it ignored its neighbours, would fill most sites but leaves within a second, as the further step that uses that state up takes a second or no time. Where r²SCAN+rVV10 has a by-product leave within that second, its calculated exit is the further step, and gives no range.", "log10_of_the_precursor's_uptake_on_Ru(0001)_over_that_on_SiO₂": {"r²SCAN+rVV10": [2.7, 3.2, 3.4], "rev-vdW-DF2": [4.0, 4.2, 4.2], "optB88-vdW": [2.7, 3.1, 3.4], "spread": [1.3, 1.1, 0.8]}, "at_400_C": "By r²SCAN+rVV10, on Ru(0001) the precursor binds by 4.5 eV and stays, and is assumed to be taken up at every collision, which is an upper limit, as any barrier on its way in is left out. On Ru(0001) its bound state already has a bond far longer than in the gas, and so is partly reacted. On SiO₂ the precursor is taken up by reacting (O–H* + TiBr₄ → O–TiBr₃* + HBr), at about 10^1 s⁻¹. On SiO₂ part of that reaction's way has no calculated top, so the rate may be too high. On SiO₂ that reaction may have an easier way than the one that is given, so the rate may be too low. Its calculated uptake is at least tenfold faster on Ru(0001) by all 3 methods. It's over 1 s⁻¹ on both by r²SCAN+rVV10 and optB88-vdW."}}